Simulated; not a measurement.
{"formula": "CsCaGaS3", "space_group": "Cmcm", "property": "refractive index and optical absorption", "method": {"name": "r²SCAN+rVV10 by independent particles, moved to HSE06's gap, without excitons, local fields, phonons or spin–orbit coupling", "program": "dft", "known_error": "In our tests on 54 crystals with direct gaps over 1.2 eV, it missed the refractive index measured below the gap by 3% on average, while Abbe numbers were about a quarter too high, and absorption near the edge was often only half the measured."}, "notes": ["The onsets share the error of HSE06's gap. In our tests on 150 semiconductors to which it gave 1 to 4 eV, HSE06 missed the measured gap by 0.3 eV on average, and was up to about 1 eV too narrow in ionic ones.", "The remaining notes are on the crystal's structure and ground state.", "The gap in r²SCAN+rVV10 is typically 20 to 30% too narrow, by our tests."], "structure": {"cell": {"a": 3.965, "b": 15.426, "c": 10.875}, "sites": [["Cs", "4c", 0, 0.2657, 0.25], ["Ca", "4a", 0, 0, 0], ["Ga", "4c", 0, 0.5473, 0.25], ["S", "4c", 0, 0.955, 0.25], ["S", "8f", 0, 0.3813, 0.5725]], "relaxed_in": "r²SCAN+rVV10", "starting_structure": "a calculated one from the Open Quantum Materials Database"}, "values": {"refractive_index_at_long_wavelengths": 2.05, "electronic_permittivity": 4.21, "refractive_index_at_589_nm": 2.13, "refractive_index_at_589_nm_by_polarisation": {"along a": 2.14, "along b": 2.09, "along c": 2.15}, "birefringence_at_long_wavelengths": 0.053, "birefringence_at_589_nm": 0.058, "abbe_number": 19, "onset_of_direct_absorption_at_1_per_μm_eV": 3.19, "onset_above_band_gap_eV": 0.12, "onset_of_direct_absorption_at_10_per_μm_eV": 4.95, "direct_absorption_at_589_nm_per_μm": 0, "efficiency_of_an_ideal_solar_cell_0.5_μm_thick_by_direct_absorption_percent": 2.8}, "ground_state": {"method": "r²SCAN+rVV10", "program": "dft", "energy_above_hull_meV_per_atom": 59, "magnetic_order": "none"}, "notes_on_the_results": {"notes": ["Every transition is moved up by 0.66 eV, which makes the least direct gap 3.06 eV, as in HSE06. That is also its band gap.", "The transition across r²SCAN+rVV10's least direct gap, at Γ, is weak: its Kane energy 2|p|²/m is 0.80 eV, as a mean over polarisations (2.4 along a, 0.00 along b and 0.00 along c). That is summed over the 2 transitions within about 0.03 eV of the lowest. The first transition at that point whose mean Kane energy is 1 eV or more lies 0.37 eV higher.", "Some polarisation reaches 1 per μm at 3.08 eV, and at 3.72 eV all of them do, a spread of 0.64 eV. By axis, it is first reached at 3.08 eV along a, 3.43 eV along b and 3.72 eV along c.", "Up to 10 eV, the mean ε₂, smoothed by 0.1 eV, has peaks of 7.0 at 6.5 eV and 7.6 at 7.8 eV.", "Sunlight (AM1.5G) offers 1.5 mA/cm² above the band gap of 3.06 eV, of which a film 500 nm thick on a mirror, with no reflection at its front, absorbs 1.1. With only the radiative loss of a perfect absorber with that gap, a film's efficiency would be 2.8%."]}, "run_times": {"this_property": ["HSE06 single point with band energies (12 atoms, 48 k-points, bands at 1 k-point): 29 s on 16 vCPUs (Intel Xeon).", "r²SCAN+rVV10 single point with independent-particle optics (12 atoms, 81 k-points, 120 bands, k·p interpolation between the k-points): 2.2 min on 4 vCPUs (Intel Xeon).", "r²SCAN+rVV10 single point with independent-particle optics (12 atoms, 81 k-points, 1 k-point for the optics, 33 empty bands): 48 s on 4 vCPUs (Intel Xeon).", "Together these used 20 vCPU-minutes."]}}